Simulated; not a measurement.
{"formula": "Lu2WO6", "space_group": "P2_12_12_1", "property": "electric field gradients and quadrupole couplings", "method": {"name": "r²SCAN", "program": "dft", "known_error": "In our tests on 74 crystals, 83 quadrupole couplings of various elements lay typically 10% from the measured ones, and within 25% four times in five, though small ones can be far off."}, "notes": ["The gradients are for atoms at rest. Vzz is the tensor's principal value of largest size. A coupling is the size of eQVzz/h, for the isotope's tabulated quadrupole moment Q (Stone, IAEA, INDC(NDS)-0833, 2021). A site's number counts its element's sites in the structure's order.", "Spin–orbit coupling is left out, which can move the gradients at and beside Lu and W. In our tests it moved some heavy elements' by next to nothing, and Bi's in Bi₂Se₃ by over half.", "We haven't compared a gradient at W with measurement, so the known error doesn't cover it.", "The remaining notes are on the crystal's structure and ground state.", "In a wide-gap oxide of Ti, V, Nb, Ta, Mo or W, the gap in r²SCAN is typically 0 to 15% below the measured edge of absorption, by our tests.", "With spin–orbit coupling a gap in r²SCAN is usually too narrow, so it needn't be nearer the real one than the gap without."], "caution": "Some of these results are doubtful; see the notes after them.", "values": {"sites": {"Lu1": {"Vzz_1e21_V_per_m2": -16.2, "asymmetry": 0.9, "isotope": "175Lu", "quadrupole_coupling_size_MHz": 1369, "highest_NQR_line_MHz": 268}, "Lu2": {"Vzz_1e21_V_per_m2": -12.2, "asymmetry": 0.51, "isotope": "175Lu", "quadrupole_coupling_size_MHz": 1032, "highest_NQR_line_MHz": 215}, "W": {"Vzz_1e21_V_per_m2": 15.7, "asymmetry": 0.55}, "O1": {"Vzz_1e21_V_per_m2": 2.1, "asymmetry": 0.94, "Vzz_axis": "at 53° to its shortest bond (to W)", "isotope": "17O", "quadrupole_coupling_size_MHz": 1.3, "highest_NQR_line_MHz": 0.347}, "O2": {"Vzz_1e21_V_per_m2": -4.05, "asymmetry": 0.76, "Vzz_axis": "at 75° to its shortest bond (to W)", "isotope": "17O", "quadrupole_coupling_size_MHz": 2.51, "highest_NQR_line_MHz": 0.691}, "O3": {"Vzz_1e21_V_per_m2": 1.13, "asymmetry": 0.93, "Vzz_axis": "at 43° to its shortest bond (to W)", "isotope": "17O", "quadrupole_coupling_size_MHz": 0.7, "highest_NQR_line_MHz": 0.187}, "O4": {"Vzz_1e21_V_per_m2": -1.05, "asymmetry": 0.58, "Vzz_axis": "towards a neighbouring W", "isotope": "17O", "quadrupole_coupling_size_MHz": 0.65, "highest_NQR_line_MHz": 0.184}, "O5": {"Vzz_1e21_V_per_m2": 2.1, "asymmetry": 0.71, "Vzz_axis": "at 15° to its shortest bond (to W)", "isotope": "17O", "quadrupole_coupling_size_MHz": 1.3, "highest_NQR_line_MHz": 0.361}, "O6": {"Vzz_1e21_V_per_m2": -1.63, "asymmetry": 0.88, "Vzz_axis": "at 86° to its shortest bond (to W)", "isotope": "17O", "quadrupole_coupling_size_MHz": 1.01, "highest_NQR_line_MHz": 0.273}}}, "structure": {"cell": {"a": 5.135, "b": 8.94, "c": 9.753}, "sites": [["Lu", "4a", 0.0147, 0.1038, 0.4674], ["Lu", "4a", 0.04, 0.2194, 0.8736], ["W", "4a", 0.0376, 0.4948, 0.3448], ["O", "4a", 0.09, 0.8421, 0.032], ["O", "4a", 0.1778, 0.6381, 0.8182], ["O", "4a", 0.1776, 0.9543, 0.302], ["O", "4a", 0.1975, 0.6412, 0.2345], ["O", "4a", 0.2345, 0.1155, 0.0699], ["O", "4a", 0.2468, 0.5896, 0.4955]], "relaxed_in": "r²SCAN", "starting_structure": "a calculated one from the Alexandria database"}, "ground_state": {"method": "r²SCAN", "program": "dft", "energy_above_hull_meV_per_atom": 25, "magnetic_order": "none"}, "notes_on_the_results": {"notes": ["By Löwdin's projections, O1's p orbital along the axis of Vzz holds 1.62 electrons, and the two across it 1.67 each on average; O2's p orbital along the axis of Vzz holds 1.71 electrons, and the two across it 1.62 each on average; O5's p orbital along the axis of Vzz holds 1.62 electrons, and the two across it 1.68 each on average. These counts move charge from anions to cations, so they compare only between sites with like neighbours, and to about 0.03 electron. In our tests an imbalance of under 0.2 electron followed the gradient poorly.", "Where the asymmetry is near 1, Vzz's sign and axis say little.", "The remaining notes are on the crystal's structure and ground state.", "The crystal lies 25 meV per atom above another structure of this formula, a measured one (COD 7712111) in space group P2/c.", "The ground state's band edges weren't searched for again with spin–orbit coupling, so its gap with that may be too wide."]}, "run_times": {"this_property": ["r²SCAN single point with electric field gradients (36 atoms, 90 k-points): 35 s on 16 vCPUs (AMD EPYC).", "r²SCAN single point (36 atoms, 90 k-points): 1.7 min on 16 vCPUs (Intel Xeon).", "Together these used 36 vCPU-minutes."]}}